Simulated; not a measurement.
{"formula": "CaSn2O5", "space_group": "Cmcm", "property": "Seebeck coefficient against doping and temperature", "of": {"carriers": "electrons"}, "method": {"name": "Boltzmann equation at a constant relaxation time, on HSE06's bands with spin–orbit coupling, as our own script fitted them to its levels and r²SCAN's", "program": "The DFT code and BoltzTraP2 26.3.1", "known_error": "In our only tests with gaps over 1 eV in r²SCAN, on three oxides and TiCoSb, whose gaps reach 2.2 eV, it fell short of all 14 measured coefficients, typically by a third. Our checks add no k-points between the lines that a note describes, so a value can occasionally be off by several times what they show, above all where many bands cross near an edge, as in a supercell."}, "notes": ["Each mass is that of one parabolic band with as many electrons and the same conductivity or Seebeck coefficient.", "The values without an axis are for grains of all orientations side by side.", "While one sign of carrier conducts, the coefficient depends on how the relaxation time changes with energy, and not on its length. The second set of values has scattering in proportion to the density of states, which in doped crystals missed measurements by more, nearly always falling short, and sometimes had the wrong sign.", "The highest power factor is sought among the dopings of 10¹⁷ to 10²¹ per cm³ that give the coefficient the carriers' own sign, and leave the Fermi level within 0.5 eV of the gap.", "Doping only moves the Fermi level in the static crystal's bands, which is crude at 10²¹ per cm³. Phonon drag and polarons are left out, and whether the crystal can be so doped or so heated isn't calculated.", "The remaining notes are on the crystal's structure and ground state.", "The gap of an oxide of Zn, Cd, In or tetravalent Sn in r²SCAN is often half the real one."], "values": {"net_doping_per_cm3": [1e+18, 1e+19, 1e+20, 1e+21], "seebeck_coefficient_microvolt_per_K": {"300 K": [-341, -158, -43, null], "600 K": [-430, -238, -84, null], "900 K": [-484, -289, -118, null]}, "seebeck_coefficient_with_scattering_by_density_of_states_microvolt_per_K": {"300 K": [-297, -120, -25, null], "600 K": [-383, -193, -52, null], "900 K": [-434, -240, -79, null]}, "seebeck_coefficient_by_axis_microvolt_per_K": {"a": {"300 K": [-341, -158, -44, null], "600 K": [-431, -239, -85, null], "900 K": [-485, -290, -120, null]}, "b": {"300 K": [-340, -157, -43, null], "600 K": [-430, -237, -83, null], "900 K": [-483, -288, -117, null]}, "c": {"300 K": [-341, null, -43, null], "600 K": [-430, -238, -84, null], "900 K": [-484, -289, -118, null]}}, "conductivity_over_relaxation_time_1e18_per_ohm_m_s": {"300 K": [0.092, 0.91, 8.4, null], "600 K": [0.089, 0.88, 8.3, null], "900 K": [0.086, 0.86, 8.1, null]}, "conductivity_over_relaxation_time_by_axis_1e18_per_ohm_m_s": {"a": {"300 K": [0.098, 0.97, 9.1, null], "600 K": [0.095, 0.95, 9.0, null], "900 K": [0.093, 0.92, 8.8, null]}, "b": {"300 K": [0.078, 0.77, 7.0, null], "600 K": [0.075, 0.75, 6.9, null], "900 K": [0.073, 0.72, 6.8, null]}, "c": {"300 K": [0.099, null, 9.0, null], "600 K": [0.096, 0.95, 8.9, null], "900 K": [0.093, 0.92, 8.7, null]}}, "fermi_level_above_the_conduction_band_bottom_eV": {"300 K": [-0.04, 0.04, 0.24, null], "600 K": [-0.13, 0.0, 0.23, null], "900 K": [-0.24, -0.05, 0.22, null]}, "conductivity_mass_in_electron_masses": {"300 K": [0.31, 0.31, 0.34, null], "600 K": [0.32, 0.32, 0.34, null], "900 K": [0.33, 0.33, 0.35, null]}, "seebeck_mass_in_electron_masses": {"300 K": [0.3, 0.3, 0.31, null], "600 K": [0.31, 0.31, 0.32, null], "900 K": [0.31, 0.31, 0.32, null]}, "highest_power_factor_over_relaxation_time_1e10_W_per_m_K2_s": {"300 K": 2.3, "600 K": 6.3, "900 K": 11}, "doping_at_that_power_factor_per_cm3": {"300 K": 1e+19, "600 K": 4e+19, "900 K": 8e+19}, "seebeck_coefficient_at_that_power_factor_microvolt_per_K": {"300 K": -132, "600 K": -134, "900 K": -133}, "gap_of_these_bands_eV": 3.23}, "structure": {"cell": {"a": 3.946, "b": 10.77, "c": 10.73}, "sites": [["Ca", "4c", 0, 0.1931, 0.25], ["Sn", "8f", 0, 0.1321, 0.5629], ["O", "4c", 0, 0.8034, 0.25], ["O", "8f", 0, 0.0475, 0.1088], ["O", "8f", 0, 0.3068, 0.0524]], "relaxed_in": "r²SCAN", "starting_structure": "a calculated one from the Alexandria database"}, "ground_state": {"method": "r²SCAN", "program": "dft", "energy_above_hull_meV_per_atom": 98, "magnetic_order": "none"}, "notes_on_the_results": {"notes": ["The bands are r²SCAN's, corrected by a fit to HSE06's own levels at 41 k-points. Near the edges the fit misses a point that is left out of it by about 8 meV, on average.", "The bands have a gap of 3.23 eV, against a gap of 2.28 eV in r²SCAN with spin–orbit coupling.", "Within 0.3 eV of their bottom, the conduction bands have minima at Γ (one valley).", "The sums count the calculated bands' states within 1.2 eV of the band edges, with BoltzTraP2's limit on the Fermi function's argument (fd._FD_XMAX) set to 60. For the second set, our script finds the mean squared velocity at each energy in bins of 0.005 meV, on up to eight randomly shifted k-meshes.", "BoltzTraP2 interpolated the bands from 492 k-points that symmetry leaves distinct, and misses further points near the edges by about 1 meV. The crystal's lattice planes lie up to 10.7 Å apart, so each k-point near a band edge was put on a line of 12 across the zone, at right angles to those planes. As a check, the sums were repeated with lines of half as many, and with a Fourier series that is smoother from one line to the next, each time with other random shifts. That changes the given tables of Seebeck coefficients and conductivities by 5% or less, with a coefficient's size taken as at least 86 μV/K and at most 500. Any that it changes by over 5%, or doesn't give, is null, as is an axis's coefficient wherever its conductivity is. So is any mass or power factor that rests on one, or itself changes by over 10%, or whose best doping isn't settled.", "A Seebeck coefficient is also null where the Fermi level would lie over 0.5 eV beyond the gap, which wasn't calculated.", "The remaining notes are on the crystal's structure and ground state.", "Another structure of this formula, one built by analogy in space group P-1, lies 29 meV per atom below the crystal."]}, "run_times": {"this_property": ["r²SCAN+SOC single point with band energies, 6 runs (16 atoms, 48 k-points): from 14 s (bands at 7 k-points) to 59 s (bands at 84 k-points) on 16 vCPUs (Intel Xeon), summing to 2.9 min.", "Gaussian-process model of a hybrid's correction to the bands, 3 runs: 1 to 3 s each on 4 vCPUs (AMD EPYC), summing to 6 s.", "HSE06+SOC single point with band energies, 3 runs (16 atoms, 24 k-points, light settings): from 2.0 min (bands at 9 k-points) to 2.3 min (bands at 12 k-points) on 16 vCPUs (Intel Xeon), summing to 6.4 min.", "r²SCAN+SOC single point with band energies, 3 runs (16 atoms, 48 k-points): from 27 s (bands at 99 k-points) to 29 s (bands at 98 k-points) on 16 vCPUs (Intel Xeon), summing to 85 s.", "BoltzTraP2, band interpolation and Boltzmann transport, 3 runs (16 atoms, 16 bands): from 18 s (290 irreducible k-points) to 24 s (492 irreducible k-points) on 4 vCPUs (AMD EPYC), summing to 63 s.", "BoltzTraP2, band interpolation and search for valleys (16 atoms, 16 bands, 202 irreducible k-points): 4 s on 4 vCPUs (AMD EPYC).", "Together these used 2.9 vCPU-hours."]}}